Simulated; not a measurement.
{"formula": "Sc2WRu5Si2", "space_group": "P4/mbm", "property": "optical response and colour of a metal", "method": {"name": "r²SCAN", "program": "dft", "known_error": "In our tests on 21 metals, its reflectance near 633 nm missed the measured one by 4 percentage points in the median, but by 19 to 28 in copper, TiN and AuAl₂, and in an earlier test by 38 in VN."}, "notes": ["The spectrum is that of independent particles, without local fields or spin–orbit coupling. The free electrons' damping isn't calculated, but taken as 0.1 eV. The transitions between bands are smeared by 0.1 eV, and their lifetimes, which would smooth peaks and dips, are left out.", "A reflectance is a flat surface's at normal incidence, and the colour is that of its mirror reflection in daylight. They and ε are means over polarisations. The film is free-standing and has that mean ε, and the sunlight is AM1.5G. The sphere is far smaller than the wavelength, and a value for a range is a mean over photon energy."], "caution": "Some of these results are doubtful; see the notes after them.", "structure": {"cell": {"a": 9.767, "c": 3.156}, "sites": [["Sc", "4g", 0.1723, 0.6723, 0], ["W", "2a", 0, 0, 0], ["Ru", "2c", 0, 0.5, 0.5], ["Ru", "8j", 0.0697, 0.2041, 0.5], ["Si", "4g", 0.3732, 0.8732, 0]], "relaxed_in": "r²SCAN", "starting_structure": "a calculated one from the Alexandria database"}, "values": {"unscreened_plasma_energy_of_free_electrons_eV": null, "polarisation_of_plasmon_and_onset": "none, as they are those of the mean ε", "lowest_plasmon_eV": null, "interband_onset_eV": null, "reflectance_percent": {"450 nm": 55, "550 nm": 54, "633 nm": 55, "650 nm": 55}, "permittivity_at_633_nm": {"ε1": 22, "ε2": 29}, "interband_ε2": {"0.5 eV": 11, "0.75 eV": 18, "1 eV": 27, "1.25 eV": 21, "1.5 eV": 20, "2 eV": 29, "3 eV": 27, "5 eV": 13}, "colour_CIELAB": {"L*": 79, "a*": 1, "b*": 0, "C*": 2}, "sunlight_absorbed_by_an_opaque_piece_percent": 46, "daylight_through_a_10_nm_film_percent": 15, "width_of_hyperbolic_range_eV": 0.0, "absorption_of_a_small_sphere_in_water_um2_per_um3": {"400 to 700 nm": 7.1, "700 to 1350 nm": 2.4}, "mean_interband_ε2_from_800_to_2500_nm": 21}, "ground_state": {"method": "r²SCAN", "program": "dft", "energy_above_hull_meV_per_atom": 0, "magnetic_order": "none"}, "notes_on_the_results": {"notes": ["In this method it is a semimetal, whose few free carriers depend on how the Fermi level is smeared. Their plasma energy comes out about 1.0 eV (1.0 across c and 0.9 along c), which is too rough to count as a value, and the plasmon gets none either.", "Up to 8 eV, the mean ε₂ of the transitions between bands has local peaks of 27 at 1.0 eV and 29 at 2.1 eV. It is already over 1 at 0.3 eV, the lowest energy that is looked at, so no onset is given.", "The absorption of a small sphere of it in water has no strong, clear peak between 0.5 and 5 eV, but rises to 42 μm² per μm³ by 5 eV. The sphere's plasmon needs ε₁ near −3.5 and a small ε₂.", "From 3.22 eV to 3.81 eV, ε₁ is negative for one polarisation and positive for another. But to count as hyperbolic it has to be larger in size than ε₂ in both, and no such range is 0.05 eV wide. Within that stretch it comes nearest at 3.70 eV, where ε is −1.5 + 19i across c and 2.0 + 24i along c.", "The remaining notes are on the crystal's structure and ground state.", "The ground state's bands, in r²SCAN, touch or overlap only slightly, and that functional can close a real gap."]}, "run_times": {"this_property": ["r²SCAN single point with independent-particle optics (20 atoms, 224 k-points, 112-point k-mesh for the optics, 297 bands, k·p interpolation between the k-points): 5.6 min on 4 vCPUs (Intel Xeon)."]}}